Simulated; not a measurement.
{"material": "amorphous Ge₂₆In₈Te₃₅Se₃₁", "family": "infrared chalcogenide glasses", "design": {"base": "Te", "second": "Se", "second_percent": 31, "third": "Ge", "third_percent": 26, "fourth": "In", "fourth_percent": 8}, "nominal_atomic_percent": {"Ge": 26.0, "In": 8.0, "Se": 31.0, "Te": 35.0}, "method": "A learned potential (a NEP) cooled 6 melts of about 100 atoms (starting temperature 1200 K) at 0.7 K/ps, under 0.3 GPa, and another, PET-MAD, annealed them. r²SCAN+rVV10 then relaxed each glass's atoms and volume at 0 K. The melts were cooled under a load, which was chosen to bring six trial glasses near their measured densities. So fast a quench leaves more disorder than a real glass has, and the composition may really crystallise or unmix. VASP then calculated the cells in r²SCAN+rVV10 at one k-point, without spin. A cell counts as relaxed if no force is over 0.15 eV/Å. A learned potential proposes how the ions follow a strain or a field, and directions in which it slides are pinned. That can leave one cell's modulus a fifth too high. The moduli are Voigt's averages, an upper bound. Neighbours are counted within 0.4 Å of the sum of their covalent radii but not across four-membered rings, and their means are over the atoms. The mean bond length averages each kind of bond's median. The formation energy is from the elements' crystals and molecules, whose runs had their own cutoff and k-meshes, with no correction. The electrons' responses are plain r²SCAN's. The spectrum is of independent electrons on a finer mesh, with the empty bands raised by HSE06's shift. Tauc's line is fitted where α is 100,000 to 400,000 per cm. The index is at 1550 nm, from that spectrum alone. The index leaves out the defects' absorption, below the Tauc gap or under 0.25 eV in r²SCAN. A nearly gapless cell's index can be a fifth from the others'.", "check_against_measurements": {"summary": "Against measurements on chalcogenide films and glasses, this method's mean error, and its root-mean-square error in a change, were: density 3% low and 4% (32 cases, and 1 with no value); Young's modulus 14% low and 20% (32 cases); index 7% high and 11% (18 cases); dielectric constant κ 4% high and 24% (8 cases, and 2 with no value); Tauc gap 22% low and 29% (27 cases). Over amorphous materials of all sorts, they were 1% high and 2% for 50 bond lengths, and 1% high and 13% for 53 coordination numbers. Between like materials the Tauc gap did no better than predicting no change. There were too few cases to judge dielectric constant κ. No formation energy or thermal conductivity was compared.", "properties": {"density": {"bar": "met", "least_change_taken_as_resolved": "10%"}, "Young's modulus": {"bar": "missed, with an error in a change of 20%, against a bar of 13% and 44% for predicting no change", "least_change_taken_as_resolved": "22%"}, "refractive index": {"bar": "missed, with an error in a change of 11%, against a bar of 3.5% and 22% for predicting no change", "least_change_taken_as_resolved": "13%"}, "mean bond length": {"bar": "missed, with an error in a change of 2.7% among films, against a bar of 2% and 22% for predicting no change", "least_change_taken_as_resolved": "4%"}, "mean coordination number": {"bar": "missed, with an error in a change of 13% (15% among films), against a bar of 10% and 69% for predicting no change", "least_change_taken_as_resolved": "17%"}}, "failed": {"Tauc gap, between like materials": "an error in a change of 29%, against a bar of 9% and 24% for predicting no change"}}, "remarks": ["Tauc's line is fitted to the cells' mean r²SCAN spectrum of independent electrons, raised by that much, where α is 100,000 to 400,000 cm⁻¹."], "density_g_per_cm3": {"mean": 5.093, "standard_error": 0.023, "cells": 6}, "youngs_modulus_gpa": {"mean": 21.261, "standard_error": 0.871, "cells": 6}, "refractive_index": {"mean": 3.576, "standard_error": 0.138, "cells": 4}, "static_dielectric_constant": {"mean": 17.078, "standard_error": 1.343, "cells": 3}, "tauc_gap_ev": {"mean": 0.864, "standard_error": 0.072, "cells": 4}, "mean_coordination": {"mean": 2.837, "standard_error": 0.011, "cells": 6}, "mean_bond_length_angstrom": {"mean": 2.592, "standard_error": 0.004, "cells": 6}, "formation_energy_ev_per_atom": {"mean": -0.133, "standard_error": 0.003, "cells": 6}, "reuss_lower_bound_on_youngs_modulus_gpa": 19.304, "neighbours": {"Ge": {"Ge": {"number": 0.282, "median_distance_angstrom": 2.527}, "Se": {"number": 1.859, "median_distance_angstrom": 2.399}, "Te": {"number": 1.603, "median_distance_angstrom": 2.64}}, "In": {"Ge": {"number": 0.062, "median_distance_angstrom": 2.678}, "Se": {"number": 2.292, "median_distance_angstrom": 2.663}, "Te": {"number": 1.833, "median_distance_angstrom": 2.851}}, "Se": {"Ge": {"number": 1.559, "median_distance_angstrom": 2.399}, "In": {"number": 0.591, "median_distance_angstrom": 2.663}, "Te": {"number": 0.102, "median_distance_angstrom": 2.585}}, "Te": {"Ge": {"number": 1.19, "median_distance_angstrom": 2.64}, "In": {"number": 0.419, "median_distance_angstrom": 2.851}, "Se": {"number": 0.09, "median_distance_angstrom": 2.585}, "Te": {"number": 0.657, "median_distance_angstrom": 2.809}}}, "spectrum": {"note": "Near and below the gap it includes the defect states that so fast a quench leaves.", "photon_energy_ev": [0.4, 0.9, 1.4, 1.9, 2.4, 2.9, 3.4, 3.9], "epsilon_2": [0.0, 2.299, 3.979, 7.052, 9.312, 10.205, 10.034, 9.968]}, "notes_on_the_results": {"remarks": ["Cell 1 gave no response to a field. Its ε∞ was very uneven or far too large, as a level in the gap can make it, and is left out.", "HSE06's highest filled and lowest empty levels at Γ, which may be a defect's, lie 0.84, 1.05, 0.74, 1.14 eV apart in the cells. It puts the six levels on each side of the gap 0.37 eV further apart, on average, than r²SCAN does.", "The cells' own indices are 3.927, 3.504, 3.568, 3.273, and those cells' mean density is 5.101 g/cm³."]}, "run_times": ["melt and quench on a learned NEP in LAMMPS, and an anneal on PET-MAD-S 1.6, 6 runs (100 atoms): 1,292 to 1,519 s each on 4 vCPUs (AMD EPYC).", "r²SCAN+rVV10 relaxation in VASP, 6 runs (100 atoms): 858 to 1,656 s each on 16 vCPUs (AMD EPYC, Intel Xeon).", "r²SCAN response to a field in VASP, 4 runs (100 atoms): 1,542 to 2,868 s each on 16 vCPUs (AMD EPYC, Intel Xeon).", "r²SCAN+rVV10 force constants in VASP, 4 runs (100 atoms): 550 to 994 s each on 16 vCPUs (AMD EPYC).", "r²SCAN+rVV10 elastic constants in VASP, 6 runs (100 atoms): 864 to 1,464 s each on 16 vCPUs (AMD EPYC, Intel Xeon).", "HSE06 levels in VASP, 4 runs (100 atoms): 212 to 399 s each on 16 vCPUs (AMD EPYC).", "r²SCAN optical spectrum in VASP, 4 runs (100 atoms): 429 to 762 s each on 16 vCPUs (AMD EPYC, Intel Xeon)."]}